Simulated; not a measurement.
{"formula": "RuS2", "space_group": "Pa-3", "property": "point defect", "of": {"defect": "F on S's site"}, "method": {"name": "HSE06 supercell at one k-point, with the atoms held where r²SCAN left them after a search in PBEsol, and corrected for its size", "program": "VASP 6.6.1, with our DFT code for the band gap and the permittivities, and pydefect 0.10.1 for the correction", "known_error": "Twenty donors' levels were 0.13 eV from measured ones on average, but the eight deeper than 0.1 eV were 0.3 off and the worst 1.2."}, "notes": ["Charges from +1 to −1 were calculated, in a supercell of 48 atoms whose images lie 9.8 Å apart. There, at one mean-value k-point, away from Γ, VASP relaxed eight defect structures with PBEsol, and then, with r²SCAN, the best at each charge that the defect held. A relaxation stops, often at its first step in the second functional, once it is predicted to gain under 4 meV more in the first or 8 meV in the second, and that gain is counted. One that runs out of steps may have up to 50 meV left. The size correction (after Kumagai and Oba) uses a static permittivity of 17.5.", "Only the nearest neighbours are listed, so longer bonds may be left out."], "structure": {"cell": {"a": 5.632}, "sites": [["Ru", "4a", 0, 0, 0], ["S", "8c", 0.3879, 0.3879, 0.3879]], "relaxed_in": "r²SCAN", "starting_structure": "a measured one from the Crystallography Open Database"}, "values": {"host_band_gap_eV": 1.73, "stable_charges": [1, 0], "transition_levels": [{"charges": "+1/0", "above_valence_band_eV": 1.03, "below_conduction_band_eV": 0.71}]}, "ground_state": {"method": "r²SCAN", "program": "our DFT code", "energy_above_hull_meV_per_atom": 0, "magnetic_order": "none"}, "notes_on_the_results": {"notes": ["VASP then ran HSE06 on three of the defect's structures and on the perfect cell, with the atoms held. Those are the states that were stable in r²SCAN or might become so, and the hybrid hasn't tested any other charge. The valence-band top is the perfect cell's highest level, moved by r²SCAN's step from its k-point to the true top, and the gap of 1.7 eV is HSE06's by our DFT code.", "As the Fermi level rises through the gap, the defect's charge goes from +1 to 0. (+1/0) lies 1.03 eV above the valence-band top and 0.71 eV below the conduction-band bottom. No negative state was found to be stable in the gap (though the crossing (0/−1) lies only 0.06 eV inside the conduction band).", "Counting from the valence-band top, the study from r²SCAN's energies, in the same gap, has (+1/0) at 1.20 eV.", "At a charge of +1, it has 3 Ru at 2.31 to 2.37 Å and 1 S at 2.54 Å, where S had 1 S at 2.19 Å and 3 Ru at 2.36 Å. At a charge of 0, with one unpaired electron and 42% of the atoms' spin on one S, it has 3 Ru at 2.31 to 2.35 Å and 1 S at 2.62 Å, where S had 1 S at 2.19 Å and 3 Ru at 2.36 Å, and lies 0.3 Å off the site.", "The remaining notes are on the crystal's structure and ground state.", "An estimate puts this formula's other structure higher. It rests on a stored DFT result in ABINIT's r²SCAN, shifted by a fit to the scale of our DFT code's r²SCAN. Only the shift depends on a structure that a learned potential relaxed.", "At its size, the gap in r²SCAN is typically 20 to 40% too narrow, by our tests, and can be under half the real one."]}, "run_times": {"this_property": ["Our DFT code, r²SCAN single point (12 atoms, 54 k-points): 6 s on 4 vCPUs (AMD EPYC).", "Our DFT code, HSE06 single point with band energies (12 atoms, 5×5×5 k-mesh, bands at 3 k-points): 54 s on 16 vCPUs (AMD EPYC).", "Our DFT code, r²SCAN single point with band energies (12 atoms, 5×5×5 k-mesh, bands at 4 k-points): 6 s on 4 vCPUs (AMD EPYC).", "Our DFT code, r²SCAN DFPT Γ-point phonons, permittivity and Born charges with their ground state (12 atoms, 128 k-points, further k-points of its own for the field's response): 30 s on 16 vCPUs (AMD EPYC).", "pydefect, finite-size charge corrections, 10 runs: 1 to 3 s each on 4 vCPUs, summing to 25 s.", "Its runs, timed or not, include those on the perfect crystal, and the semilocal search for the defect's structures."]}}